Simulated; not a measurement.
{"formula": "SrPtGa2", "space_group": "Cmcm", "property": "electric field gradients and quadrupole couplings", "method": {"name": "r²SCAN", "program": "dft", "known_error": "These runs use's own PAW data, which differ from the ground state's."}, "notes": ["The gradients are for atoms at rest. Vzz is the tensor's principal value of largest size. A coupling is the size of eQVzz/h, for the isotope's tabulated quadrupole moment Q (Stone, IAEA, INDC(NDS)-0833, 2021). A site's number counts its element's sites in the structure's order.", "Spin–orbit coupling is left out, which can move the gradients at and beside Pt. In our tests it moved some heavy elements' by next to nothing, and Bi's in Bi₂Se₃ by over half.", "We haven't compared a gradient at Pt with measurement, so the known error doesn't cover it."], "caution": "Some of these results are doubtful; see the notes after them.", "values": {"sites": {"Sr": {"Vzz_1e21_V_per_m2": 2.82, "asymmetry": 0.2, "isotope": "87Sr", "quadrupole_coupling_size_MHz": 20.8, "highest_NQR_line_MHz": 3.46}, "Pt": {"Vzz_1e21_V_per_m2": -8.32, "asymmetry": 0.8, "Vzz_axis": "along b (towards a neighbouring Ga)"}, "Ga1": {"Vzz_1e21_V_per_m2": 7.75, "asymmetry": 0.24, "isotope": "69Ga", "quadrupole_coupling_size_MHz": 32.0, "highest_NQR_line_MHz": 16.2}, "Ga2": {"Vzz_1e21_V_per_m2": -0.75, "asymmetry": 0.39, "isotope": "69Ga", "quadrupole_coupling_size_MHz": 3.11, "highest_NQR_line_MHz": 1.6}}}, "structure": {"cell": {"a": 4.454, "b": 17.913, "c": 4.38}, "sites": [["Sr", "4c", 0, 0.1078, 0.25], ["Pt", "4c", 0, 0.3224, 0.25], ["Ga", "4c", 0, 0.4624, 0.25], ["Ga", "4c", 0, 0.751, 0.25]], "relaxed_in": "r²SCAN", "starting_structure": "a guess, made by putting other elements into another crystal's structure, and relaxing or resizing it with learned potentials"}, "ground_state": {"method": "r²SCAN", "program": "dft", "energy_above_hull_meV_per_atom": 0, "magnetic_order": "none"}, "notes_on_the_results": {"notes": ["By Löwdin's projections in the DFT code, Pt's d orbitals hold 9.02 electrons, and dxy + dx²−y² − (dxz + dyz)/2 − dz² is +0.01, with z along the axis of Vzz. These counts move charge from anions to cations, so they compare only between sites with like neighbours, and to about 0.03 electron. A positive imbalance makes Vzz more positive, but uneven p orbitals, which aren't counted, often outweigh it.", "The gradient at Pt is what is left of large parts that cancel.", "At Sr, Ga1 and Ga2, a coarser mesh of k-points may change the gradient by up to a quarter, or by 0.04 × 10²¹ V/m² where it is small."]}, "run_times": {"this_property": ["r²SCAN single point with electric field gradients (8 atoms, 2,160 k-points): 82 s on 4 vCPUs (Intel Xeon).", "r²SCAN single point with electric field gradients on a coarser k-mesh as a check (8 atoms, 1,188 k-points): 93 s on 4 vCPUs (Intel Xeon).", "r²SCAN single point (8 atoms, 512 k-points): 45 s on 4 vCPUs (AMD EPYC).", "Together these used 15 vCPU-minutes."]}}